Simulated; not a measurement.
{"formula": "Sr3GaN3", "space_group": "P6_3/m", "property": "point defect", "of": {"defect": "Gd on Sr's site"}, "method": {"name": "HSE06 supercell at one k-point, with the atoms held where r²SCAN left them after a search in PBEsol, and corrected for its size, with the 4f electrons of Gd held in the core, as many as Gd³⁺ has", "program": "VASP 6.6.1, with our DFT code for the band gap and the permittivities, and pydefect 0.10.1 for the correction", "known_error": "This sort of defect wasn't checked systematically, but donors' levels deeper than 0.1 eV were 0.3 eV from measured ones on average, and anion vacancies' 0.5 eV; any level at which the 4f shell of Gd gains or loses an electron is missing, and so is any charge that needs one."}, "notes": ["Charges from +1 to −1 were calculated, in a supercell of 84 atoms whose images lie 10.8 Å apart. There, at one mean-value k-point, away from Γ, VASP relaxed ten defect structures with PBEsol, and then, with r²SCAN, the best at each charge that the defect held. A relaxation stops, often at its first step in the second functional, once it is predicted to gain under 4 meV more in the first or 8 meV in the second, and that gain is counted. One that runs out of steps may have up to 50 meV left. The size correction (after Kumagai and Oba) uses a static permittivity of 13.7 to 14.3 by axis.", "Only the nearest neighbours are listed, so longer bonds may be left out.", "A shallow level's depth isn't the hybrid's own, since the model takes its mass and permittivity from the study in r²SCAN."], "caution": "Some of these results are doubtful; see the notes after them.", "values": {"host_band_gap_eV": 1.42, "stable_charges": [1, 0], "transition_levels": [{"charges": "+1/0", "above_valence_band_eV": 1.41, "below_conduction_band_eV": 0.02, "kind": "shallow donor"}]}, "structure": {"cell": {"a": 7.57, "c": 5.408}, "sites": [["Sr", "6h", 0.358, 0.0719, 0.25], ["Ga", "2c", "1/3", "2/3", 0.25], ["N", "6h", 0.0956, 0.693, 0.25]], "relaxed_in": "r²SCAN", "starting_structure": "a measured one from the Crystallography Open Database"}, "ground_state": {"method": "r²SCAN", "program": "our DFT code", "energy_above_hull_meV_per_atom": 0, "magnetic_order": "none"}, "notes_on_the_results": {"notes": ["VASP then ran HSE06 on two of the defect's structures and on the perfect cell, with the atoms held. Those are the states that were stable in r²SCAN or might become so, and the hybrid hasn't tested any other charge. The valence-band top is the perfect cell's highest level, moved by r²SCAN's step from its k-point to the true top, and the gap of 1.4 eV is HSE06's by our DFT code.", "As the Fermi level rises through the gap, the defect's charge goes from +1 to 0. (+1/0) is shallow: no deeper state of its electron was found, and a hydrogen-like model with a calculated band mass of 0.24 free-electron masses binds it by roughly 0.017 eV. No negative state was found to be stable in the gap.", "Counting from the valence-band top, the study from r²SCAN's energies, in the same gap, has (+1/0) shallow, about 0.017 eV from the conduction-band bottom by a hydrogen-like model.", "At a charge of +1, it has 5 N at 2.28 to 2.73 Å and 1 Ga at 2.83 Å, where Sr had 5 N at 2.55 to 2.72 Å and 1 Ga at 2.98 Å.", "In HSE06 some of the charge is in a band at a charge of 0, so that state is left out.", "The 4f electrons of Gd are held in the core, so any band edge, level or trapping that they would bring is left out. At a charge of −1 the extra electrons spread widely from each of the search's usual starting structures that settled in PBEsol, whose conduction band lies too low. So four distorted starting structures were relaxed again at a k-point where that band lies 0.67 eV higher. None gave a settled structure with those electrons localised in the gap. A DX centre isn't ruled out.", "These further numbers aren't settled. A state at a charge of 0 isn't counted, since some of the charge is in a band. If it is counted, then by HSE06's own states, at +1 and 0, (+1/0) lies 0.35 eV inside the conduction band. The energy of so spread an electron depends on the cell. At its one k-point, the perfect crystal's lowest empty level lies 0.60 eV above the conduction-band bottom, and the electron gains up to 0.08 eV by exchange with itself.", "The remaining notes are on the crystal's structure and ground state.", "At its size, the gap in r²SCAN is typically 20 to 40% too narrow, by our tests, and can be under half the real one."]}, "run_times": {"this_property": ["Our DFT code, r²SCAN single point (14 atoms, 45 k-points): 5 s on 4 vCPUs (Intel Xeon 6975P-C).", "Our DFT code, HSE06 single point with band energies (14 atoms, 80 k-points, bands at 1 k-point): 49 s on 16 vCPUs (AMD EPYC).", "Our DFT code, r²SCAN single point with band energies (14 atoms, 96 k-points, bands at 4 k-points): 10 s on 4 vCPUs (AMD EPYC).", "Our DFT code, r²SCAN DFPT Γ-point phonons, permittivity and Born charges with their ground state (14 atoms, 96 k-points, further k-points of its own for the field's response): 2.0 min on 4 vCPUs (AMD EPYC 9R45).", "pydefect, finite-size charge corrections, 13 runs: 2 to 5 s each on 4 vCPUs (AMD EPYC), summing to 36 s.", "Its runs, timed or not, include those on the perfect crystal, and the semilocal search for the defect's structures."]}}